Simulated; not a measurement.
{"formula": "In3NpF7", "space_group": "Cm", "property": "band gap", "method": {"name": "HSE06, without phonons or spin–orbit coupling", "program": "dft", "known_error": "We have no test on such magnets, and in our tests on four magnetic dioxides of actinides HSE06 missed the measured gap by 0.3 eV on average."}, "notes": ["Spin–orbit coupling, which is left out, splits a partly filled f shell, and may change this gap markedly.", "Coordinates of k are in the reciprocal axes of the conventional cell.", "The remaining notes are on the crystal's structure and ground state.", "A partly filled 5f shell has several states in r²SCAN, and a calculation can end in one that is up to 0.1 eV per atom above the lowest, with another gap and another ranking of the magnetic orders.", "The ground state's moments on neptunium are the spins alone, without the orbital moments that spin–orbit coupling brings. The real moments on neptunium, and their order, may be quite different, or they may vanish.", "r²SCAN puts the filled 5f levels of neptunium too high and the empty ones too low, so the real gap may be much wider than r²SCAN's, as it was by 1.5 to 2 eV in our tests of three dioxides.", "r²SCAN can choose the wrong magnetic order, or give one to a crystal that really has none."], "caution": "Some of these results are doubtful; see the notes after them.", "structure": {"cell": {"a": 9.803, "b": 8.119, "c": 6.956, "beta": 124.33}, "sites": [["In", "2a", 0, 0, 0], ["In", "4b", 0.0555, 0.2364, 0.5948], ["Np", "2a", 0.4986, 0, 0.1071], ["F", "2a", -0.3364, 0, 0.0004], ["F", "2a", 0.2923, 0, 0.1426], ["F", "2a", 0.6108, 0, 0.5229], ["F", "4b", 0.0948, 0.2503, 0.279], ["F", "4b", 0.3391, 0.1757, 0.8235]], "relaxed_in": "r²SCAN", "starting_structure": "a calculated one from the Alexandria database"}, "values": {"band_gap_eV": 2.63, "gap_type": "direct", "valence_top_at": "Γ", "conduction_bottom_at": "Γ", "least_direct_gap_eV": 2.63, "band_gap_with_spin_orbit_eV": null}, "ground_state": {"method": "r²SCAN", "program": "dft", "energy_above_hull_meV_per_atom": 128, "band_gap_eV": 1.49, "band_gap_with_spin_orbit_eV": 1.47, "magnetic_order": "ferromagnetic", "kind_of_order_is_decided_in_this_method": false}, "notes_on_the_results": {"notes": ["Both edges belong to the majority spin.", "The conduction bands are as low at the zone-boundary point k = (0, 0, 0.5), to within 0.01 eV.", "HSE06's state is the lower of two that were found with the d or f orbitals filled differently, by 13 meV per atom.", "HSE06 with spin–orbit coupling isn't set up here for magnets. The change that the coupling makes in r²SCAN would leave a gap of 2.62 eV, but what it does to this partly filled shell there needn't hold in HSE06.", "The remaining notes are on the crystal's structure and ground state.", "The crystal's relaxation moved far from the starting structure.", "The magnetic order is undecided, since the lowest states are too close to rank with confidence.", "The magnetic order is in doubt, since the runs that ranked the orders may have filled the orbitals differently."]}, "run_times": {"this_property": ["HSE06 single point with band energies, 2 runs (11 atoms, 36 k-points, bands at 4 k-points, spin-polarised): 2.1 to 6.7 min each on 16 vCPUs (Intel Xeon).", "PBEsol+U single point, 3 runs (11 atoms, 12 k-points, spin-polarised): 10 to 51 s each on 4 vCPUs (Intel Xeon), summing to 1.8 min.", "PBEsol+U search for the lowest filling of the orbitals (11 atoms, 12 k-points, spin-polarised, light settings): 2.2 min on 4 vCPUs (Intel Xeon).", "Together these used 2.6 vCPU-hours."]}}